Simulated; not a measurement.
{"material": "amorphous Dy₂Si₂O₇ on GaN", "family": "amorphous insulators on GaN and silicon carbide", "design": {"channel": "GaN", "host": "Dy", "guest": "Si", "share": 0.5, "nitrogen": 0}, "what": "one periodic stack of amorphous Dy₂Si₂O₇ and GaN(0001), with two interfaces", "formula": "Dy20Ga120H18N120O79Si20", "method": "Quenched from the melt with the learned potential PET-MAD, and partly relaxed in r²SCAN (our DFT code) with the channel's inner planes held. The barriers use this stack's line-up, HSE06 edges for the channel, and dielectric-dependent PBE0 edges for the vibrating glass. The channel is two mirrored halves, whose backs are capped with hydrogen and face each other across a gap.", "check_against_measurements": {"summary": "Barriers for holes were compared with 18 photoemission values from three groups, mostly of simple oxides on GaN. A change of insulator within one group's values was 0.63 eV off, against 1.03 eV for predicting no change, but among the metal oxides alone it was hardly better than predicting no change. Barriers for electrons failed the same check (1.6 eV off, no better than no change), and oxynitrides, the interface's own dipole and the other properties are unchecked.", "properties": {"barrier for holes": {"bar": "missed, with an error in a change of 0.63 eV, where 0.5 was allowed and predicting no change gives 1.03", "least_change_taken_as_resolved": "0.65 eV"}}, "failed": {"barrier for electrons": "an error in a change of 1.63 eV, against a bar of 0.50 and 1.60 for predicting no change"}}, "known_limit": "Against 12 measured cases on GaN and SiC, ten of this method's conduction edges were within about 0.8 eV, as often high as low. MgO's was about 3 eV too low, and that of an oxide of Al and Ti 1.5 eV too high. So a change in the barrier for electrons between insulators was no better than predicting none. Where our DFT code holds a lanthanide's 4f shell in the core, it uses pslibrary's PAW files with an added f projector. That projector was set by agreement with VASP, so a repeat in VASP isn't wholly independent.", "caveats": ["The learned potential treated Dy as Y. DFT has Dy with its 4f shell in the core, so the edges leave out any 4f levels.", "By our own rule, a cell is partly crystallised if its cations' strongest Bragg peak is over half a perfect crystal's. Glassy ones have 0.15 to 0.4 of it, and some lie between.", "The hybrid's gaps of these glasses can miss those of real films by about 2 eV either way. Silica's is 9.9 eV against a measured 8.9 (Afanas'ev and Stesmans, 2000), and MgO's barriers on GaN are 2.3 eV for holes and 0.1 for electrons, against a measured 1.2 and 2.8 (Supardan and colleagues, 2019)."], "against_photoemission": "This very pair wasn't compared. In the check's SiO₂ on GaN, the barrier for holes is within 0.1 eV of the median of 2 series of measurements (whose values span 1.2 eV). This design may miss by another amount.", "quench_ps": 13.8, "partly_crystallised": false, "strongest_bragg_peak_of_the_cations": 0.287, "barriers_ev": {"electrons": 2.778, "holes": 1.327}, "r2scan_gap_at_one_k_point_ev": 2.162, "largest_force_left_ev_angstrom": 0.224, "structure_from_learned_potential": {"lattice_angstrom": [[9.567, 5.524, 0.0], [-9.567, 5.524, 0.0], [0.0, 0.0, 46.194]], "sites_fractional": [["Ga", 0.0051, 0.4949, 0.6103], ["Ga", 0.1673, 0.8284, 0.6071], ["Ga", 0.003, 0.9952, 0.6061], ["Ga", 0.1581, 0.3199, 0.6091], ["Ga", 0.3354, 0.6606, 0.6101], ["Ga", 0.334, 0.1625, 0.6044], ["Ga", 0.4992, 0.4975, 0.6066], ["Ga", 0.677, 0.8393, 0.6092], ["Ga", 0.4974, 0.9906, 0.6058], ["Ga", 0.6644, 0.3235, 0.608], ["Ga", 0.8386, 0.66, 0.6068], ["Ga", 0.8317, 0.1671, 0.6032], ["N", 0.1696, 0.664, 0.5948], ["N", 0.3328, 0.9936, 0.5929], ["N", 0.1672, 0.1622, 0.5926], ["N", 0.3275, 0.491, 0.5947], ["N", 0.503, 0.8258, 0.5944], ["N", 0.502, 0.3301, 0.5936], ["N", 0.6712, 0.6669, 0.5946], ["N", 0.8402, 0.0022, 0.5928], ["N", 0.6607, 0.1596, 0.5917], ["N", 0.834, 0.4892, 0.5948], ["N", 0.002, 0.829, 0.5929], ["N", 0.0011, 0.3322, 0.593], ["Ga", 0.1672, 0.666, 0.552], ["Ga", 0.3331, 0.9986, 0.5507], ["Ga", 0.1663, 0.1669, 0.5507], ["Ga", 0.3319, 0.4988, 0.5521], ["Ga", 0.5003, 0.8313, 0.5518], ["Ga", 0.501, 0.3334, 0.551], ["Ga", 0.6675, 0.6673, 0.5518], ["Ga", 0.8339, 0.9995, 0.5507], ["Ga", 0.6654, 0.1662, 0.5502], ["Ga", 0.8338, 0.4979, 0.5519], ["Ga", 0.0005, 0.8328, 0.5508], ["Ga", 0.0013, 0.3346, 0.5511], ["N", 0.0, 0.5, 0.5373], ["N", 0.1667, 0.8333, 0.5373], ["N", 0.0, 0.0, 0.5373], ["N", 0.1667, 0.3333, 0.5373], ["N", 0.3333, 0.6667, 0.5373], ["N", 0.3333, 0.1667, 0.5373], ["N", 0.5, 0.5, 0.5373], ["N", 0.6667, 0.8333, 0.5373], ["N", 0.5, 0.0, 0.5373], ["N", 0.6667, 0.3333, 0.5373], ["N", 0.8333, 0.6667, 0.5373], ["N", 0.8333, 0.1667, 0.5373], ["Ga", 0.0, 0.5, 0.4949], ["Ga", 0.1667, 0.8333, 0.4949], ["Ga", 0.0, 0.0, 0.4949], ["Ga", 0.1667, 0.3333, 0.4949], ["Ga", 0.3333, 0.6667, 0.4949], ["Ga", 0.3333, 0.1667, 0.4949], ["Ga", 0.5, 0.5, 0.4949], ["Ga", 0.6667, 0.8333, 0.4949], ["Ga", 0.5, 0.0, 0.4949], ["Ga", 0.6667, 0.3333, 0.4949], ["Ga", 0.8333, 0.6667, 0.4949], ["Ga", 0.8333, 0.1667, 0.4949], ["N", 0.1667, 0.6667, 0.4811], ["N", 0.3333, 1.0, 0.4811], ["N", 0.1667, 0.1667, 0.4811], ["N", 0.3333, 0.5, 0.4811], ["N", 0.5, 0.8333, 0.4811], ["N", 0.5, 0.3333, 0.4811], ["N", 0.6667, 0.6667, 0.4811], ["N", 0.8333, 1.0, 0.4811], ["N", 0.6667, 0.1667, 0.4811], ["N", 0.8333, 0.5, 0.4811], ["N", 0.0, 0.8333, 0.4811], ["N", 1.0, 0.3333, 0.4811], ["Ga", 0.1667, 0.6667, 0.4387], ["Ga", 0.3333, 1.0, 0.4387], ["Ga", 0.1667, 0.1667, 0.4387], ["Ga", 0.3333, 0.5, 0.4387], ["Ga", 0.5, 0.8333, 0.4387], ["Ga", 0.5, 0.3333, 0.4387], ["Ga", 0.6667, 0.6667, 0.4387], ["Ga", 0.8333, 1.0, 0.4387], ["Ga", 0.6667, 0.1667, 0.4387], ["Ga", 0.8333, 0.5, 0.4387], ["Ga", 0.0, 0.8333, 0.4387], ["Ga", 1.0, 0.3333, 0.4387], ["N", 0.0, 0.5, 0.4249], ["N", 0.1667, 0.8333, 0.4249], ["N", 0.0, 0.0, 0.4249], ["N", 0.1667, 0.3333, 0.4249], ["N", 0.3333, 0.6667, 0.4249], ["N", 0.3333, 0.1667, 0.4249], ["N", 0.5, 0.5, 0.4249], ["N", 0.6667, 0.8333, 0.4249], ["N", 0.5, 0.0, 0.4249], ["N", 0.6667, 0.3333, 0.4249], ["N", 0.8333, 0.6667, 0.4249], ["N", 0.8333, 0.1667, 0.4249], ["Ga", 0.0, 0.5, 0.3825], ["Ga", 0.1667, 0.8333, 0.3825], ["Ga", 0.0, 0.0, 0.3825], ["Ga", 0.1667, 0.3333, 0.3825], ["Ga", 0.3333, 0.6667, 0.3825], ["Ga", 0.3333, 0.1667, 0.3825], ["Ga", 0.5, 0.5, 0.3825], ["Ga", 0.6667, 0.8333, 0.3825], ["Ga", 0.5, 0.0, 0.3825], ["Ga", 0.6667, 0.3333, 0.3825], ["Ga", 0.8333, 0.6667, 0.3825], ["Ga", 0.8333, 0.1667, 0.3825], ["N", 0.1667, 0.6667, 0.3686], ["N", 0.3333, 1.0, 0.3686], ["N", 0.1667, 0.1667, 0.3686], ["N", 0.3333, 0.5, 0.3686], ["N", 0.5, 0.8333, 0.3686], ["N", 0.5, 0.3333, 0.3686], ["N", 0.6667, 0.6667, 0.3686], ["N", 0.8333, 1.0, 0.3686], ["N", 0.6667, 0.1667, 0.3686], ["N", 0.8333, 0.5, 0.3686], ["N", 0.0, 0.8333, 0.3686], ["N", 1.0, 0.3333, 0.3686], ["H", 0.3333, 1.0, 0.3466], ["H", 0.1667, 0.1667, 0.3466], ["H", 0.3333, 0.5, 0.3466], ["H", 0.5, 0.8333, 0.3466], ["H", 0.6667, 0.6667, 0.3466], ["H", 0.6667, 0.1667, 0.3466], ["H", 0.8333, 0.5, 0.3466], ["H", 0.0, 0.8333, 0.3466], ["H", 1.0, 0.3333, 0.3466], ["Ga", 0.9995, 0.4989, 0.9993], ["Ga", 0.1675, 0.8307, 0.9982], ["Ga", 0.9975, 0.9971, 0.0006], ["Ga", 0.1673, 0.3338, 0.9996], ["Ga", 0.336, 0.6681, 0.9998], ["Ga", 0.3358, 0.174, 0.9972], ["Ga", 0.4989, 0.4996, 0.9997], ["Ga", 0.6662, 0.834, 0.0041], ["Ga", 0.5025, 0.0048, 0.0058], ["Ga", 0.6721, 0.3335, 0.9995], ["Ga", 0.8374, 0.6662, 0.9986], ["Ga", 0.8316, 0.1669, 0.0008], ["N", 0.1685, 0.6657, 0.0133], ["N", 0.3295, 0.0027, 0.0124], ["N", 0.1668, 0.1651, 0.0128], ["N", 0.3336, 0.5019, 0.0139], ["N", 0.4991, 0.8322, 0.0159], ["N", 0.5028, 0.3343, 0.0132], ["N", 0.6693, 0.6665, 0.0125], ["N", 0.8329, 0.0011, 0.0153], ["N", 0.6708, 0.1687, 0.0163], ["N", 0.8356, 0.5012, 0.0141], ["N", 0.0028, 0.8328, 0.0134], ["N", 0.9989, 0.3334, 0.0134], ["Ga", 0.1669, 0.6665, 0.0557], ["Ga", 0.3308, 0.0005, 0.0558], ["Ga", 0.1672, 0.1666, 0.0555], ["Ga", 0.3333, 0.5004, 0.056], ["Ga", 0.4992, 0.8321, 0.0575], ["Ga", 0.5005, 0.3329, 0.0555], ["Ga", 0.6674, 0.6655, 0.0559], ["Ga", 0.834, 0.0011, 0.057], ["Ga", 0.6686, 0.1683, 0.0575], ["Ga", 0.8337, 0.5, 0.0559], ["Ga", 0.0004, 0.8328, 0.0557], ["Ga", 0.0, 0.3338, 0.0559], ["N", 0.0, 0.5, 0.0701], ["N", 0.1667, 0.8333, 0.0701], ["N", 0.0, 0.0, 0.0701], ["N", 0.1667, 0.3333, 0.0701], ["N", 0.3333, 0.6667, 0.0701], ["N", 0.3333, 0.1667, 0.0701], ["N", 0.5, 0.5, 0.0701], ["N", 0.6667, 0.8333, 0.0701], ["N", 0.5, 0.0, 0.0701], ["N", 0.6667, 0.3333, 0.0701], ["N", 0.8333, 0.6667, 0.0701], ["N", 0.8333, 0.1667, 0.0701], ["Ga", 0.0, 0.5, 0.1124], ["Ga", 0.1667, 0.8333, 0.1124], ["Ga", 0.0, 0.0, 0.1124], ["Ga", 0.1667, 0.3333, 0.1124], ["Ga", 0.3333, 0.6667, 0.1124], ["Ga", 0.3333, 0.1667, 0.1124], ["Ga", 0.5, 0.5, 0.1124], ["Ga", 0.6667, 0.8333, 0.1124], ["Ga", 0.5, 0.0, 0.1124], ["Ga", 0.6667, 0.3333, 0.1124], ["Ga", 0.8333, 0.6667, 0.1124], ["Ga", 0.8333, 0.1667, 0.1124], ["N", 0.1667, 0.6667, 0.1263], ["N", 0.3333, 1.0, 0.1263], ["N", 0.1667, 0.1667, 0.1263], ["N", 0.3333, 0.5, 0.1263], ["N", 0.5, 0.8333, 0.1263], ["N", 0.5, 0.3333, 0.1263], ["N", 0.6667, 0.6667, 0.1263], ["N", 0.8333, 1.0, 0.1263], ["N", 0.6667, 0.1667, 0.1263], ["N", 0.8333, 0.5, 0.1263], ["N", 0.0, 0.8333, 0.1263], ["N", 1.0, 0.3333, 0.1263], ["Ga", 0.1667, 0.6667, 0.1687], ["Ga", 0.3333, 1.0, 0.1687], ["Ga", 0.1667, 0.1667, 0.1687], ["Ga", 0.3333, 0.5, 0.1687], ["Ga", 0.5, 0.8333, 0.1687], ["Ga", 0.5, 0.3333, 0.1687], ["Ga", 0.6667, 0.6667, 0.1687], ["Ga", 0.8333, 1.0, 0.1687], ["Ga", 0.6667, 0.1667, 0.1687], ["Ga", 0.8333, 0.5, 0.1687], ["Ga", 0.0, 0.8333, 0.1687], ["Ga", 1.0, 0.3333, 0.1687], ["N", 0.0, 0.5, 0.1825], ["N", 0.1667, 0.8333, 0.1825], ["N", 0.0, 0.0, 0.1825], ["N", 0.1667, 0.3333, 0.1825], ["N", 0.3333, 0.6667, 0.1825], ["N", 0.3333, 0.1667, 0.1825], ["N", 0.5, 0.5, 0.1825], ["N", 0.6667, 0.8333, 0.1825], ["N", 0.5, 0.0, 0.1825], ["N", 0.6667, 0.3333, 0.1825], ["N", 0.8333, 0.6667, 0.1825], ["N", 0.8333, 0.1667, 0.1825], ["Ga", 0.0, 0.5, 0.2249], ["Ga", 0.1667, 0.8333, 0.2249], ["Ga", 0.0, 0.0, 0.2249], ["Ga", 0.1667, 0.3333, 0.2249], ["Ga", 0.3333, 0.6667, 0.2249], ["Ga", 0.3333, 0.1667, 0.2249], ["Ga", 0.5, 0.5, 0.2249], ["Ga", 0.6667, 0.8333, 0.2249], ["Ga", 0.5, 0.0, 0.2249], ["Ga", 0.6667, 0.3333, 0.2249], ["Ga", 0.8333, 0.6667, 0.2249], ["Ga", 0.8333, 0.1667, 0.2249], ["N", 0.1667, 0.6667, 0.2388], ["N", 0.3333, 1.0, 0.2388], ["N", 0.1667, 0.1667, 0.2388], ["N", 0.3333, 0.5, 0.2388], ["N", 0.5, 0.8333, 0.2388], ["N", 0.5, 0.3333, 0.2388], ["N", 0.6667, 0.6667, 0.2388], ["N", 0.8333, 1.0, 0.2388], ["N", 0.6667, 0.1667, 0.2388], ["N", 0.8333, 0.5, 0.2388], ["N", 0.0, 0.8333, 0.2388], ["N", 1.0, 0.3333, 0.2388], ["H", 0.3333, 1.0, 0.2608], ["H", 0.1667, 0.1667, 0.2608], ["H", 0.3333, 0.5, 0.2608], ["H", 0.5, 0.8333, 0.2608], ["H", 0.6667, 0.6667, 0.2608], ["H", 0.6667, 0.1667, 0.2608], ["H", 0.8333, 0.5, 0.2608], ["H", 0.0, 0.8333, 0.2608], ["H", 1.0, 0.3333, 0.2608], ["O", 0.5427, 0.3668, 0.9213], ["O", 0.4895, 0.9049, 0.9182], ["O", 0.0506, 0.4264, 0.7547], ["Si", 0.8852, 0.8364, 0.7278], ["Dy", 0.9381, 0.2819, 0.7962], ["Si", 0.2738, 0.4262, 0.8252], ["O", 0.9248, 0.9353, 0.8158], ["O", 0.9144, 0.4639, 0.71], ["Si", 0.9429, 0.3527, 0.728], ["O", 0.2466, 0.6257, 0.7091], ["O", 0.2947, 0.7916, 0.8702], ["O", 0.5532, 0.8594, 0.7363], ["Dy", 0.0208, 0.8021, 0.7947], ["Dy", 0.4625, 0.7748, 0.8423], ["O", 0.8294, 0.0274, 0.8611], ["O", 0.1032, 0.806, 0.8401], ["O", 0.6742, 0.0855, 0.6901], ["Si", 0.0632, 0.0883, 0.8065], ["O", 0.0196, 0.1444, 0.7781], ["O", 0.3603, 0.211, 0.9561], ["O", 0.4802, 0.3432, 0.8662], ["O", 0.0886, 0.1933, 0.8327], ["O", 0.1701, 0.8537, 0.6491], ["O", 0.6596, 0.4908, 0.6927], ["Dy", 0.2526, 0.6144, 0.7619], ["O", 0.2775, 0.3288, 0.7594], ["O", 0.1887, 0.5116, 0.908], ["Dy", 0.2623, 0.7322, 0.9154], ["Dy", 0.9058, 0.0869, 0.67], ["Dy", 0.7531, 0.5031, 0.7327], ["O", 0.5117, 0.4949, 0.6458], ["O", 0.1985, 0.0266, 0.6929], ["O", 0.0055, 0.2733, 0.7071], ["Si", 0.9986, 0.6527, 0.9468], ["O", 0.0237, 0.6649, 0.9118], ["O", 0.3786, 0.7216, 0.96], ["Dy", 0.5597, 0.1723, 0.932], ["Si", 0.3262, 0.0478, 0.7158], ["Dy", 0.199, 0.4614, 0.6764], ["O", 0.5561, 0.7079, 0.6961], ["O", 0.6945, 0.3025, 0.9625], ["O", 0.9364, 0.9568, 0.9627], ["Si", 0.795, 0.4992, 0.8046], ["Si", 0.4009, 0.4215, 0.7372], ["Dy", 0.4257, 0.8072, 0.6855], ["O", 0.6675, 0.7947, 0.8347], ["O", 0.715, 0.5446, 0.8792], ["O", 0.9058, 0.9707, 0.7092], ["O", 0.9677, 0.9134, 0.8835], ["O", 0.474, 0.4949, 0.9607], ["O", 0.0334, 0.9947, 0.6474], ["O", 0.5172, 0.0038, 0.9665], ["O", 0.7331, 0.8739, 0.6475], ["Si", 0.1776, 0.0017, 0.658], ["Si", 0.6498, 0.132, 0.6583], ["O", 0.6585, 0.8693, 0.9614], ["O", 0.1097, 0.2752, 0.6477], ["Si", 0.9156, 0.0232, 0.8889], ["O", 0.9943, 0.8997, 0.7537], ["O", 0.2425, 0.4102, 0.8613], ["O", 0.045, 0.1761, 0.898], ["O", 0.4605, 0.0493, 0.7749], ["Si", 0.7924, 0.954, 0.8291], ["Si", 0.3105, 0.4961, 0.8915], ["O", 0.6304, 0.2659, 0.6485], ["Dy", 0.1034, 0.138, 0.7374], ["Si", 0.5758, 0.73, 0.7306], ["Si", 0.5124, 0.8706, 0.9506], ["Dy", 0.0047, 0.6414, 0.6766], ["O", 0.1679, 0.4474, 0.8049], ["O", 0.7707, 0.0586, 0.8088], ["O", 0.3395, 0.655, 0.6499], ["O", 0.8996, 0.7219, 0.7082], ["O", 0.4226, 0.7886, 0.7931], ["Si", 0.3674, 0.8995, 0.7913], ["Si", 0.2605, 0.9001, 0.8529], ["O", 0.2818, 0.0291, 0.872], ["O", 0.3249, 0.3759, 0.9112], ["O", 0.6238, 0.4126, 0.8031], ["O", 0.3143, 0.1387, 0.6448], ["Dy", 0.5929, 0.0714, 0.7357], ["O", 0.0399, 0.5055, 0.6496], ["O", 0.8671, 0.5866, 0.7744], ["O", 0.3494, 0.916, 0.7152], ["O", 0.8644, 0.6528, 0.9596], ["O", 0.347, 0.3308, 0.8195], ["O", 0.6678, 0.2773, 0.8922], ["O", 0.7226, 0.7399, 0.7405], ["O", 0.4175, 0.5791, 0.8246], ["Dy", 0.0273, 0.3245, 0.9315], ["O", 0.2095, 0.7955, 0.7782], ["O", 0.1638, 0.3309, 0.9609], ["O", 0.8306, 0.6327, 0.8264], ["O", 0.4827, 0.1733, 0.7071], ["O", 0.3398, 0.3794, 0.7041], ["Dy", 0.6935, 0.67, 0.6672], ["O", 0.8609, 0.4071, 0.8141], ["Si", 0.8221, 0.9883, 0.9497], ["Dy", 0.2396, 0.2001, 0.8681], ["Dy", 0.4792, 0.3228, 0.675], ["O", 0.1486, 0.7888, 0.9582], ["O", 0.798, 0.1672, 0.6426], ["Dy", 0.9306, 0.7127, 0.8726], ["O", 0.3733, 0.9442, 0.8258], ["O", 0.2777, 0.0979, 0.7438], ["O", 0.8456, 0.1415, 0.9598], ["O", 0.0087, 0.513, 0.958], ["O", 0.8023, 0.9755, 0.9155], ["O", 0.1839, 0.0496, 0.8008], ["O", 0.7976, 0.2506, 0.746], ["Dy", 0.5868, 0.5374, 0.8372], ["Dy", 0.4014, 0.2311, 0.7839], ["O", 0.4401, 0.6449, 0.8844], ["Si", 0.4136, 0.3638, 0.9395], ["Si", 0.6095, 0.3832, 0.8883], ["O", 0.5111, 0.9899, 0.6464], ["O", 0.8652, 0.6563, 0.646], ["O", 0.4472, 0.5875, 0.7458], ["O", 0.5277, 0.3956, 0.7465]]}, "structure_after_r2scan": {"lattice_angstrom": [[9.567, 5.524, 0.0], [-9.567, 5.524, 0.0], [0.0, 0.0, 46.194]], "sites_fractional": [["Ga", 0.0024, 0.4976, 0.6097], ["Ga", 0.1671, 0.8317, 0.6075], ["Ga", 0.0027, 0.9976, 0.6062], ["Ga", 0.1574, 0.3227, 0.6087], ["Ga", 0.3353, 0.6633, 0.6085], ["Ga", 0.3341, 0.1659, 0.6045], ["Ga", 0.4995, 0.5022, 0.6067], ["Ga", 0.6774, 0.8437, 0.6093], ["Ga", 0.498, 0.9952, 0.6055], ["Ga", 0.6639, 0.3283, 0.6083], ["Ga", 0.8369, 0.664, 0.6083], ["Ga", 0.8311, 0.1709, 0.6035], ["N", 0.1685, 0.6672, 0.5944], ["N", 0.3326, 0.9968, 0.5929], ["N", 0.1669, 0.1645, 0.5925], ["N", 0.3272, 0.4926, 0.5941], ["N", 0.5042, 0.8309, 0.594], ["N", 0.5016, 0.3339, 0.5936], ["N", 0.671, 0.6711, 0.5945], ["N", 0.841, 0.0066, 0.5929], ["N", 0.6609, 0.1643, 0.5917], ["N", 0.8325, 0.494, 0.5948], ["N", 0.0015, 0.8313, 0.5932], ["N", 0.0001, 0.3348, 0.5927], ["Ga", 0.1668, 0.6666, 0.552], ["Ga", 0.3329, 0.9989, 0.5508], ["Ga", 0.1662, 0.1671, 0.5508], ["Ga", 0.3318, 0.4987, 0.5518], ["Ga", 0.5008, 0.8323, 0.5516], ["Ga", 0.5011, 0.3341, 0.5512], ["Ga", 0.6679, 0.668, 0.552], ["Ga", 0.8342, 0.0003, 0.5509], ["Ga", 0.6655, 0.1669, 0.5503], ["Ga", 0.8336, 0.4989, 0.5521], ["Ga", 0.0002, 0.8328, 0.5512], ["Ga", 0.0011, 0.3348, 0.551], ["N", 0.0, 0.5, 0.5373], ["N", 0.1667, 0.8333, 0.5373], ["N", 0.0, 0.0, 0.5373], ["N", 0.1667, 0.3333, 0.5373], ["N", 0.3333, 0.6667, 0.5373], ["N", 0.3333, 0.1667, 0.5373], ["N", 0.5, 0.5, 0.5373], ["N", 0.6667, 0.8333, 0.5373], ["N", 0.5, 0.0, 0.5373], ["N", 0.6667, 0.3333, 0.5373], ["N", 0.8333, 0.6667, 0.5373], ["N", 0.8333, 0.1667, 0.5373], ["Ga", 0.0, 0.5, 0.4949], ["Ga", 0.1667, 0.8333, 0.4949], ["Ga", 0.0, 0.0, 0.4949], ["Ga", 0.1667, 0.3333, 0.4949], ["Ga", 0.3333, 0.6667, 0.4949], ["Ga", 0.3333, 0.1667, 0.4949], ["Ga", 0.5, 0.5, 0.4949], ["Ga", 0.6667, 0.8333, 0.4949], ["Ga", 0.5, 0.0, 0.4949], ["Ga", 0.6667, 0.3333, 0.4949], ["Ga", 0.8333, 0.6667, 0.4949], ["Ga", 0.8333, 0.1667, 0.4949], ["N", 0.1667, 0.6667, 0.4811], ["N", 0.3333, 1.0, 0.4811], ["N", 0.1667, 0.1667, 0.4811], ["N", 0.3333, 0.5, 0.4811], ["N", 0.5, 0.8333, 0.4811], ["N", 0.5, 0.3333, 0.4811], ["N", 0.6667, 0.6667, 0.4811], ["N", 0.8333, 1.0, 0.4811], ["N", 0.6667, 0.1667, 0.4811], ["N", 0.8333, 0.5, 0.4811], ["N", 0.0, 0.8333, 0.4811], ["N", 1.0, 0.3333, 0.4811], ["Ga", 0.1667, 0.6667, 0.4387], ["Ga", 0.3333, 1.0, 0.4387], ["Ga", 0.1667, 0.1667, 0.4387], ["Ga", 0.3333, 0.5, 0.4387], ["Ga", 0.5, 0.8333, 0.4387], ["Ga", 0.5, 0.3333, 0.4387], ["Ga", 0.6667, 0.6667, 0.4387], ["Ga", 0.8333, 1.0, 0.4387], ["Ga", 0.6667, 0.1667, 0.4387], ["Ga", 0.8333, 0.5, 0.4387], ["Ga", 0.0, 0.8333, 0.4387], ["Ga", 1.0, 0.3333, 0.4387], ["N", 0.0, 0.5, 0.4249], ["N", 0.1667, 0.8333, 0.4249], ["N", 0.0, 0.0, 0.4249], ["N", 0.1667, 0.3333, 0.4249], ["N", 0.3333, 0.6667, 0.4249], ["N", 0.3333, 0.1667, 0.4249], ["N", 0.5, 0.5, 0.4249], ["N", 0.6667, 0.8333, 0.4249], ["N", 0.5, 0.0, 0.4249], ["N", 0.6667, 0.3333, 0.4249], ["N", 0.8333, 0.6667, 0.4249], ["N", 0.8333, 0.1667, 0.4249], ["Ga", 0.0, 0.5, 0.3825], ["Ga", 0.1667, 0.8333, 0.3825], ["Ga", 0.0, 0.0, 0.3825], ["Ga", 0.1667, 0.3333, 0.3825], ["Ga", 0.3333, 0.6667, 0.3825], ["Ga", 0.3333, 0.1667, 0.3825], ["Ga", 0.5, 0.5, 0.3825], ["Ga", 0.6667, 0.8333, 0.3825], ["Ga", 0.5, 0.0, 0.3825], ["Ga", 0.6667, 0.3333, 0.3825], ["Ga", 0.8333, 0.6667, 0.3825], ["Ga", 0.8333, 0.1667, 0.3825], ["N", 0.1667, 0.6667, 0.3686], ["N", 0.3333, 1.0, 0.3686], ["N", 0.1667, 0.1667, 0.3686], ["N", 0.3333, 0.5, 0.3686], ["N", 0.5, 0.8333, 0.3686], ["N", 0.5, 0.3333, 0.3686], ["N", 0.6667, 0.6667, 0.3686], ["N", 0.8333, 1.0, 0.3686], ["N", 0.6667, 0.1667, 0.3686], ["N", 0.8333, 0.5, 0.3686], ["N", 0.0, 0.8333, 0.3686], ["N", 1.0, 0.3333, 0.3686], ["H", 0.3333, 1.0, 0.3466], ["H", 0.1667, 0.1667, 0.3466], ["H", 0.3333, 0.5, 0.3466], ["H", 0.5, 0.8333, 0.3466], ["H", 0.6667, 0.6667, 0.3466], ["H", 0.6667, 0.1667, 0.3466], ["H", 0.8333, 0.5, 0.3466], ["H", 0.0, 0.8333, 0.3466], ["H", 1.0, 0.3333, 0.3466], ["Ga", 0.9978, 0.5015, 0.9993], ["Ga", 0.1651, 0.8322, 0.9983], ["Ga", 0.9956, 0.9982, 0.0003], ["Ga", 0.1655, 0.3359, 0.9999], ["Ga", 0.3345, 0.6696, 0.9998], ["Ga", 0.3343, 0.1751, 0.9976], ["Ga", 0.4974, 0.501, 0.0003], ["Ga", 0.6645, 0.8357, 0.0039], ["Ga", 0.5012, 0.0061, 0.0053], ["Ga", 0.6705, 0.3344, 0.9991], ["Ga", 0.8343, 0.6673, 0.9991], ["Ga", 0.8308, 0.1684, 0.0007], ["N", 0.1672, 0.6675, 0.0132], ["N", 0.3283, 0.0037, 0.0124], ["N", 0.165, 0.1663, 0.0127], ["N", 0.3323, 0.5036, 0.0142], ["N", 0.4978, 0.8338, 0.0158], ["N", 0.5017, 0.3354, 0.0134], ["N", 0.6675, 0.6685, 0.0128], ["N", 0.8316, 0.0024, 0.0153], ["N", 0.6696, 0.1696, 0.016], ["N", 0.8338, 0.5022, 0.0141], ["N", 0.0009, 0.8344, 0.0135], ["N", 0.9971, 0.3356, 0.0135], ["Ga", 0.1666, 0.6666, 0.0557], ["Ga", 0.3306, 0.0006, 0.0557], ["Ga", 0.1669, 0.1666, 0.0555], ["Ga", 0.333, 0.5007, 0.0561], ["Ga", 0.499, 0.8324, 0.0575], ["Ga", 0.5005, 0.3331, 0.0556], ["Ga", 0.6672, 0.666, 0.056], ["Ga", 0.8338, 0.0012, 0.057], ["Ga", 0.6685, 0.1684, 0.0572], ["Ga", 0.8334, 0.4999, 0.0559], ["Ga", 0.0002, 0.8332, 0.0557], ["Ga", 0.9996, 0.3341, 0.0559], ["N", 0.0, 0.5, 0.0701], ["N", 0.1667, 0.8333, 0.0701], ["N", 0.0, 0.0, 0.0701], ["N", 0.1667, 0.3333, 0.0701], ["N", 0.3333, 0.6667, 0.0701], ["N", 0.3333, 0.1667, 0.0701], ["N", 0.5, 0.5, 0.0701], ["N", 0.6667, 0.8333, 0.0701], ["N", 0.5, 0.0, 0.0701], ["N", 0.6667, 0.3333, 0.0701], ["N", 0.8333, 0.6667, 0.0701], ["N", 0.8333, 0.1667, 0.0701], ["Ga", 0.0, 0.5, 0.1124], ["Ga", 0.1667, 0.8333, 0.1124], ["Ga", 0.0, 0.0, 0.1124], ["Ga", 0.1667, 0.3333, 0.1124], ["Ga", 0.3333, 0.6667, 0.1124], ["Ga", 0.3333, 0.1667, 0.1124], ["Ga", 0.5, 0.5, 0.1124], ["Ga", 0.6667, 0.8333, 0.1124], ["Ga", 0.5, 0.0, 0.1124], ["Ga", 0.6667, 0.3333, 0.1124], ["Ga", 0.8333, 0.6667, 0.1124], ["Ga", 0.8333, 0.1667, 0.1124], ["N", 0.1667, 0.6667, 0.1263], ["N", 0.3333, 1.0, 0.1263], ["N", 0.1667, 0.1667, 0.1263], ["N", 0.3333, 0.5, 0.1263], ["N", 0.5, 0.8333, 0.1263], ["N", 0.5, 0.3333, 0.1263], ["N", 0.6667, 0.6667, 0.1263], ["N", 0.8333, 1.0, 0.1263], ["N", 0.6667, 0.1667, 0.1263], ["N", 0.8333, 0.5, 0.1263], ["N", 0.0, 0.8333, 0.1263], ["N", 1.0, 0.3333, 0.1263], ["Ga", 0.1667, 0.6667, 0.1687], ["Ga", 0.3333, 1.0, 0.1687], ["Ga", 0.1667, 0.1667, 0.1687], ["Ga", 0.3333, 0.5, 0.1687], ["Ga", 0.5, 0.8333, 0.1687], ["Ga", 0.5, 0.3333, 0.1687], ["Ga", 0.6667, 0.6667, 0.1687], ["Ga", 0.8333, 1.0, 0.1687], ["Ga", 0.6667, 0.1667, 0.1687], ["Ga", 0.8333, 0.5, 0.1687], ["Ga", 0.0, 0.8333, 0.1687], ["Ga", 1.0, 0.3333, 0.1687], ["N", 0.0, 0.5, 0.1825], ["N", 0.1667, 0.8333, 0.1825], ["N", 0.0, 0.0, 0.1825], ["N", 0.1667, 0.3333, 0.1825], ["N", 0.3333, 0.6667, 0.1825], ["N", 0.3333, 0.1667, 0.1825], ["N", 0.5, 0.5, 0.1825], ["N", 0.6667, 0.8333, 0.1825], ["N", 0.5, 0.0, 0.1825], ["N", 0.6667, 0.3333, 0.1825], ["N", 0.8333, 0.6667, 0.1825], ["N", 0.8333, 0.1667, 0.1825], ["Ga", 0.0, 0.5, 0.2249], ["Ga", 0.1667, 0.8333, 0.2249], ["Ga", 0.0, 0.0, 0.2249], ["Ga", 0.1667, 0.3333, 0.2249], ["Ga", 0.3333, 0.6667, 0.2249], ["Ga", 0.3333, 0.1667, 0.2249], ["Ga", 0.5, 0.5, 0.2249], ["Ga", 0.6667, 0.8333, 0.2249], ["Ga", 0.5, 0.0, 0.2249], ["Ga", 0.6667, 0.3333, 0.2249], ["Ga", 0.8333, 0.6667, 0.2249], ["Ga", 0.8333, 0.1667, 0.2249], ["N", 0.1667, 0.6667, 0.2388], ["N", 0.3333, 1.0, 0.2388], ["N", 0.1667, 0.1667, 0.2388], ["N", 0.3333, 0.5, 0.2388], ["N", 0.5, 0.8333, 0.2388], ["N", 0.5, 0.3333, 0.2388], ["N", 0.6667, 0.6667, 0.2388], ["N", 0.8333, 1.0, 0.2388], ["N", 0.6667, 0.1667, 0.2388], ["N", 0.8333, 0.5, 0.2388], ["N", 0.0, 0.8333, 0.2388], ["N", 1.0, 0.3333, 0.2388], ["H", 0.3333, 1.0, 0.2608], ["H", 0.1667, 0.1667, 0.2608], ["H", 0.3333, 0.5, 0.2608], ["H", 0.5, 0.8333, 0.2608], ["H", 0.6667, 0.6667, 0.2608], ["H", 0.6667, 0.1667, 0.2608], ["H", 0.8333, 0.5, 0.2608], ["H", 0.0, 0.8333, 0.2608], ["H", 1.0, 0.3333, 0.2608], ["O", 0.537, 0.3701, 0.9216], ["O", 0.482, 0.9024, 0.9176], ["O", 0.0547, 0.45, 0.755], ["Si", 0.8787, 0.8454, 0.7279], ["Dy", 0.9015, 0.2786, 0.7941], ["Si", 0.2358, 0.3999, 0.8285], ["O", 0.92, 0.9497, 0.8183], ["O", 0.894, 0.4638, 0.7118], ["Si", 0.9425, 0.3667, 0.7294], ["O", 0.1977, 0.653, 0.6952], ["O", 0.2811, 0.7875, 0.871], ["O", 0.5711, 0.8867, 0.741], ["Dy", 0.0134, 0.8107, 0.7956], ["Dy", 0.4507, 0.7778, 0.8434], ["O", 0.8142, 0.0325, 0.8616], ["O", 0.0939, 0.8188, 0.8422], ["O", 0.6688, 0.1025, 0.6909], ["Si", 0.0587, 0.0989, 0.8082], ["O", 0.0132, 0.1588, 0.7809], ["O", 0.3573, 0.2127, 0.9567], ["O", 0.4621, 0.3385, 0.8675], ["O", 0.1017, 0.2081, 0.8351], ["O", 0.1746, 0.8622, 0.6492], ["O", 0.6465, 0.5022, 0.6938], ["Dy", 0.2517, 0.592, 0.7783], ["O", 0.2646, 0.3524, 0.76], ["O", 0.1931, 0.5242, 0.9097], ["Dy", 0.2505, 0.7398, 0.9164], ["Dy", 0.9082, 0.0953, 0.6694], ["Dy", 0.7429, 0.5198, 0.7336], ["O", 0.5114, 0.5054, 0.6459], ["O", 0.1984, 0.0371, 0.6928], ["O", 0.0053, 0.2882, 0.7082], ["Si", 0.9887, 0.657, 0.9467], ["O", 0.0117, 0.6711, 0.9118], ["O", 0.3732, 0.724, 0.9602], ["Dy", 0.5503, 0.174, 0.9316], ["Si", 0.3222, 0.0629, 0.7171], ["Dy", 0.1915, 0.4727, 0.6746], ["O", 0.5352, 0.7302, 0.6959], ["O", 0.6885, 0.3038, 0.9619], ["O", 0.9337, 0.9612, 0.9624], ["Si", 0.7818, 0.512, 0.8056], ["Si", 0.3902, 0.4397, 0.7375], ["Dy", 0.4003, 0.8191, 0.6815], ["O", 0.6544, 0.7966, 0.8344], ["O", 0.6988, 0.545, 0.8786], ["O", 0.9042, 0.9813, 0.7092], ["O", 0.9706, 0.9348, 0.8828], ["O", 0.4723, 0.4976, 0.9614], ["O", 0.0342, 0.0014, 0.6473], ["O", 0.5115, 0.0046, 0.9659], ["O", 0.7358, 0.8853, 0.6473], ["Si", 0.1784, 0.0086, 0.6581], ["Si", 0.6487, 0.1431, 0.6587], ["O", 0.6548, 0.8732, 0.9617], ["O", 0.1067, 0.2812, 0.6473], ["Si", 0.9039, 0.032, 0.889], ["O", 0.9775, 0.9095, 0.7555], ["O", 0.2333, 0.4043, 0.8647], ["O", 0.0283, 0.1847, 0.8997], ["O", 0.4495, 0.0596, 0.7765], ["Si", 0.7791, 0.9578, 0.8295], ["Si", 0.3091, 0.4996, 0.8931], ["O", 0.6281, 0.2759, 0.6488], ["Dy", 0.0896, 0.1508, 0.7392], ["Si", 0.5658, 0.7491, 0.7303], ["Si", 0.5075, 0.8714, 0.9501], ["Dy", 0.0027, 0.6405, 0.6788], ["O", 0.1246, 0.4253, 0.8099], ["O", 0.7558, 0.0609, 0.8092], ["O", 0.3421, 0.6582, 0.6476], ["O", 0.8988, 0.7312, 0.7097], ["O", 0.4225, 0.8052, 0.7959], ["Si", 0.3604, 0.9108, 0.7935], ["Si", 0.2515, 0.9033, 0.8551], ["O", 0.2775, 0.0263, 0.8771], ["O", 0.3164, 0.3759, 0.9132], ["O", 0.6105, 0.4251, 0.8042], ["O", 0.3147, 0.1458, 0.6447], ["Dy", 0.5874, 0.0831, 0.736], ["O", 0.0269, 0.5026, 0.6487], ["O", 0.8543, 0.5998, 0.7756], ["O", 0.3535, 0.9358, 0.7168], ["O", 0.8551, 0.6557, 0.9601], ["O", 0.3471, 0.3476, 0.8192], ["O", 0.6561, 0.2776, 0.8919], ["O", 0.7095, 0.7423, 0.7368], ["O", 0.3684, 0.5746, 0.8235], ["Dy", 0.0228, 0.3359, 0.9323], ["O", 0.2007, 0.7989, 0.7831], ["O", 0.1593, 0.3375, 0.9614], ["O", 0.8202, 0.6449, 0.8276], ["O", 0.4781, 0.1928, 0.7095], ["O", 0.3345, 0.3973, 0.7042], ["Dy", 0.6849, 0.6812, 0.6687], ["O", 0.8431, 0.4146, 0.8143], ["Si", 0.8184, 0.9918, 0.9495], ["Dy", 0.2251, 0.1912, 0.8741], ["Dy", 0.4708, 0.3328, 0.6757], ["O", 0.1404, 0.7925, 0.9582], ["O", 0.7953, 0.1728, 0.6429], ["Dy", 0.9143, 0.7217, 0.8726], ["O", 0.3659, 0.9549, 0.8284], ["O", 0.2663, 0.1137, 0.744], ["O", 0.8438, 0.1457, 0.9597], ["O", 0.002, 0.5184, 0.958], ["O", 0.791, 0.9715, 0.9156], ["O", 0.1771, 0.06, 0.8009], ["O", 0.8027, 0.2542, 0.7485], ["Dy", 0.5564, 0.5352, 0.838], ["Dy", 0.3952, 0.2442, 0.7839], ["O", 0.443, 0.6399, 0.8831], ["Si", 0.4103, 0.3663, 0.9404], ["Si", 0.598, 0.3837, 0.8879], ["O", 0.5105, 0.0004, 0.646], ["O", 0.8558, 0.6654, 0.6474], ["O", 0.4336, 0.6065, 0.7455], ["O", 0.5157, 0.414, 0.7479]]}, "definitions": "The barrier for holes is the channel's valence edge less the insulator's, and that for electrons is the insulator's conduction edge less the channel's. By our own rule, the glass's valence edge passes over one filled level for every 20 anions, which in oxides usually puts it 0.2 to 0.7 eV under the highest, and with nitrogen can put it further. Its conduction edge passes over up to as many empty levels that are spread over fewer than ten atoms.", "run_times": ["r²SCAN and HSE06 on the channel's crystal in our DFT code (4 atoms): 11 s on 16 vCPUs (Intel Xeon).", "melt, quench and vibrations of the glass with PET-MAD, 6 runs (110 atoms): 1,764 to 3,794 s each on 4 vCPUs (AMD EPYC).", "r²SCAN relaxation of the glass in our DFT code, 6 runs (110 atoms): 126 to 556 s each on 16 vCPUs (AMD EPYC, Intel Xeon).", "levels of the glass in our DFT code, once with HSE06 and twice with dielectric-dependent PBE0, 6 runs (110 atoms): 210 to 660 s each on 16 vCPUs (AMD EPYC, Intel Xeon).", "melt and quench of the insulator on the channel with PET-MAD, 10 runs (287 atoms): 1,273 to 1,642 s each on 16 vCPUs (AMD EPYC, Intel Xeon).", "r²SCAN relaxation of the stack in our DFT code, 10 runs (377 atoms): 651 to 1,443 s each on 16 vCPUs (Intel Xeon)."]}